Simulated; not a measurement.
{"fragment": "Cu(hfac)(cod)", "formula": "CuC13H13O2F6", "abbreviations": {"cod": "1,5-cyclooctadiene, C8H12", "hfac": "hexafluoroacetylacetonate, C5HO2F6"}, "face": "Cu(111)", "about": "Part of a network of reactions for the thermal atomic layer deposition of Cu on itself. The slab was cut from the crystal at rev-vdW-DF2's lattice (a = 3.608 Å), and is 6.2 Å thick, with its lowest 50% of atoms held. In rev-vdW-DF2's tests of this slab with Cl, CO and an adatom, a finer k-mesh than the energies' moved an energy of adsorption by up to 0.02 eV (1.4%), a wider cell (where the site was the same) by 0.03 eV (2.2%), and more held layers by 0.04 eV (3.0%), where the percentages are of those energies' mean size.", "method": "Plane-wave PAW DFT. rev-vdW-DF2 made the structures and vibrations, from starts that learned potentials proposed, and r²SCAN+rVV10, optB88-vdW and RPBE are single points on those structures. optB88-vdW is close kin to rev-vdW-DF2, so their agreement shows little, and RPBE has no dispersion, so it binds large fragments too weakly. A star marks what is adsorbed. Each fragment is alone in its cell on a clean face, where a film that grows is crowded and rough. Energies are electronic, with no zero-point energy unless they say so. The slab is Cu100, with its lowest 50 atoms held, in a cell of 1.41 nm² by 25 Å, with a dipole correction. Its k-mesh is 2×2 shifted for structures and 3×3 shifted for energies, which are extrapolated from a Gaussian smearing of 0.2 eV. Each energy had a search for lower electronic states. rev-vdW-DF2's also tested for a magnet, and the other methods have spin only where it found one. Free molecules and solids were relaxed in rev-vdW-DF2 too, in cells and meshes of their own, and each method has one cutoff for them and the slab. Atoms count as bonded within 1.22 times the sum of their covalent radii plus 0.1 Å, and hollows of different stacking aren't told apart. Wavenumbers are with the slab held still, so by the reduced mass the stretch of a bond to one of its atoms is too low, by up to about half where that atom is much the lighter.", "search": "The learned potential PET-MAD relaxed 112 starts, which were made by bringing the free molecule down onto the face, so a form that lies behind a barrier isn't among them. It then tried 96 changes to the lowest. Another learned potential relaxed 144 more starts. DFT relaxed 4 of the proposed structures. Its metal stayed off the slab. ", "known_errors": ["Against 9 binding energies of H, O and small molecules on Ru, Rh and Ir, derived from measurements, the mean absolute error was 0.33 eV (29% of the mean size) in rev-vdW-DF2, 0.49 (43%) in r²SCAN+rVV10, 0.33 (29%) in optB88-vdW and 0.29 (25%) in RPBE. In rev-vdW-DF2, all of them were too strong. RPBE's error is mostly that of NH₃ and two alkanes, which it binds too weakly or not at all. In rev-vdW-DF2, 7 differences between them of over 0.2 eV (0.61 on average) were 25% off, and 100% had the right sign. So rev-vdW-DF2 missed our pass mark (0.2 eV and 25%, with differences under 50% off and 85% right in sign). Trends between faces are barely tested. No measured case had a halogen, a precursor or a large ligand, or was on Mo or a compound.", "In all 26 whole reactions that were checked against tabulated enthalpies (of metal halides, carbonyls and RuO₄), all four methods put the way from the gaseous precursor to the film too far uphill, by a mean 1.6 to 1.9 eV a molecule (47% to 57% of the mean size). Their spread doesn't show this error, and how it's shared among the steps is unknown.", "A random 75 early fragments were searched again, about three times as hard and from another seed. In rev-vdW-DF2 that found a state over 0.1 eV lower (3% of a mean formation energy) in 6 of them, by at most 0.8 eV. The larger ones among them had had about 50 to 65 starts on PET-MAD, where later ones have 112."], "first_starts_that_became_something_else_on_PET-MAD": {"Cu(cod)* + hfac*": 1}, "adsorption_energy_eV": {"reaction": "Cu(hfac)(cod)(g) → Cu(hfac)(cod)*", "rev-vdW-DF2": -1.03, "r²SCAN+rVV10": -1.44, "optB88-vdW": -1.35, "RPBE": 0.8, "range": "2.24 eV, 194% of their mean size (0.41 eV without RPBE)", "signs": "differ, but only by RPBE's"}, "formation_energy_eV": {"reaction": "Cu(solid) + 13 CH4(g) + 2 H2O(g) + 6 HF(g) → Cu(hfac)(cod)* + 24.5 H2(g)", "rev-vdW-DF2": 16.92, "r²SCAN+rVV10": 18.29, "optB88-vdW": 16.21, "RPBE": 21.69, "range": "5.48 eV, 30% of their mean size (2.08 eV without RPBE)", "signs": "agree"}, "desorption": {"about": "Whole, by detailed balance with an ideal gas, assuming that every collision sticks with no barrier, on 15 sites a nm². It may react sooner. The adsorbate's atoms vibrate harmonically on a rigid slab, with imaginary modes and those under 50 cm⁻¹ raised to that, which understates the entropy of what is loosely bound.", "°C": [200, 300, 400], "rev-vdW-DF2_zero_point_change_on_adsorbing_eV": -0.02, "free_energy_of_adsorption_at_10_Pa_eV": {"rev-vdW-DF2": [0.37, 0.66, 0.94], "r²SCAN+rVV10": [-0.04, 0.24, 0.52], "optB88-vdW": [0.05, 0.33, 0.61]}, "log10_rate_constant_per_s": {"rev-vdW-DF2": [7.6, 9.3, 10.6], "r²SCAN+rVV10": [3.2, 5.7, 7.5], "optB88-vdW": [4.1, 6.5, 8.1], "range": [4.4, 3.6, 3.1]}, "unbound_at_this_structure_or_too_weakly_bound_for_a_rate_in": ["RPBE"]}, "in_rev-vdW-DF2": {"bonded": "Cu to 1 Cu", "bonds_to_the_slab_Å": {"Cu1–Cu(s)": [2.83]}, "own_bonds_Å": {"C2–C4": 1.34, "C4–C6": 1.5, "C6–C9": 1.54, "Cu1–C12": 2.09, "C9–C12": 1.52, "Cu1–C14": 2.06, "C12–C14": 1.39, "C14–C16": 1.5, "C2–C19": 1.5, "C16–C19": 1.54, "Cu1–O22": 2.0, "O22–C23": 1.27, "C23–C24": 1.4, "C24–C26": 1.4, "Cu1–O27": 2.02, "C26–O27": 1.26, "C26–C28": 1.55, "C28–F29": 1.35, "C28–F30": 1.34, "C28–F31": 1.36, "C23–C32": 1.55, "C32–F33": 1.34, "C32–F34": 1.35, "C32–F35": 1.36}, "bader_charge_e": -0.15, "bader_charges_e": {"Cu1": 0.67, "C2": -0.04, "C4": -0.05, "C6": 0.04, "C9": 0.06, "C12": -0.11, "C14": -0.12, "C16": 0.05, "C19": 0.06, "O22": -1.12, "C23": 0.83, "C24": -0.04, "C26": 0.84, "O27": -1.12, "C28": 1.74, "F29": -0.64, "F30": -0.64, "F31": -0.62, "C32": 1.74, "F33": -0.64, "F34": -0.64, "F35": -0.62}, "work_function_eV": {"clean": 5.04, "with_it": 4.55}, "d_band_centre_of_the_bonded_atoms_when_clean_eV": -2.45, "largest_move_of_a_slab_atom_Å": 0.04, "wavenumbers_cm-1": "12 18 21 31 33 36 41 47 49 54 62 86 93 101 121 130 145 159 167 184 212 231 243 246 256 287 297 305 333 347 374 401 450 467 471 485 502 521 556 562 642 646 669 684 710 715 720 736 779 783 791 817 823 875 890 920 953 983 985 991 1002 1052 1054 1059 1070 1087 1116 1132 1135 1151 1182 1187 1201 1223 1238 1268 1268 1302 1313 1337 1351 1365 1392 1406 1417 1432 1455 1467 1508 1510 1573 1663 2881 2905 2911 2922 2933 2944 2950 2959 2981 3010 3035 3055 3129", "structure_Å": "Cu1 0.00 0.00 2.54; C2 0.66 0.06 5.77; H3 1.32 -0.78 6.03; C4 -0.64 -0.23 5.58; H5 -0.93 -1.28 5.75; C6 -1.78 0.65 5.18; H7 -2.45 0.05 4.54; H8 -2.38 0.90 6.07; C9 -1.47 1.97 4.44; H10 -1.05 2.71 5.13; H11 -2.44 2.39 4.11; C12 -0.59 1.90 3.21; H13 -1.07 2.28 2.29; C14 0.80 1.81 3.13; H15 1.23 2.13 2.17; C16 1.83 1.70 4.22; H17 2.58 0.94 3.91; H18 2.38 2.66 4.22; C19 1.34 1.39 5.64; H20 2.21 1.40 6.30; H21 0.69 2.20 5.99; O22 -1.40 -1.40 2.77; C23 -1.13 -2.57 3.16; C24 0.13 -3.18 3.32; H25 0.16 -4.21 3.65; C26 1.34 -2.48 3.19; O27 1.53 -1.29 2.82; C28 2.61 -3.22 3.68; F29 2.55 -4.56 3.48; F30 3.72 -2.77 3.07; F31 2.76 -3.01 5.01; C32 -2.35 -3.40 3.63; F33 -3.50 -2.97 3.09; F34 -2.22 -4.72 3.36; F35 -2.47 -3.29 4.99; Cu(s) -0.35 -1.21 0.00"}, "doubts": ["Some of these results are doubtful; see the notes after them."], "notes_on_the_results": {"doubts": ["In DFT 3 of its 4 starts didn't stay whole, and the lowest of those became Cu(cod)* + hfac*, so this minimum may be a high and short-lived one, whose energy is no guide to how strongly the face binds it."]}, "run_times": ["a search for a fragment's poses with the learned potential PET-MAD (135 atoms): 1,754 s on 16 vCPUs (AMD EPYC).", "relaxations with a learned potential, and not DFT (135 atoms): 34 s on one shared H100.", "rev-vdW-DF2 relaxation of a slab, 5 runs (100 to 135 atoms): 52 to 2,213 s each on 16 vCPUs (AMD EPYC, Intel Xeon).", "rev-vdW-DF2 single point on a slab, with a search for lower electronic states, 2 runs (100 atoms): 39 to 812 s each on 16 vCPUs (AMD EPYC, Intel Xeon).", "r²SCAN+rVV10 single point on a slab, with a search for lower electronic states, 2 runs (100 to 135 atoms): 264 to 319 s each on 16 vCPUs (AMD EPYC).", "optB88-vdW single point on a slab, with a search for lower electronic states, 2 runs (100 to 135 atoms): 194 to 344 s each on 16 vCPUs (Intel Xeon).", "RPBE single point on a slab, with a search for lower electronic states, 2 runs (100 to 135 atoms): 118 to 190 s each on 16 vCPUs (Intel Xeon).", "a run of the DFT code that needed more memory (135 atoms): 2,068 s on 16 vCPUs (Intel Xeon).", "rev-vdW-DF2 single point on a slab, with a search for lower electronic states (135 atoms): 1,097 s on 32 vCPUs (Intel Xeon).", "rev-vdW-DF2 force constants of an adsorbate by finite differences in the DFT code, 6 runs (135 atoms): 874 to 2,283 s each on 16 vCPUs (AMD EPYC, Intel Xeon)."]}